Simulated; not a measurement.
{"formula": "NiAuSe2", "space_group": "R-3m", "property": "plasma frequency and Fermi velocity", "method": {"name": "r²SCAN", "program": "The DFT code and BoltzTraP2 26.3.1", "known_error": "In our tests on 28 metals, its plasma frequencies missed the measured ones by 13% in the median and were mostly too high, most of all in the magnets Fe and FeSn, at 1.7 and 2.6 times the measured."}, "notes": ["BoltzTraP2 interpolated the bands from 961 irreducible k-points. The sums over the Fermi surface are at 300 K, without spin–orbit coupling. The plasma frequency is Drude's, unscreened. All electrons are taken to have one mean free path λ, which isn't calculated. Correlations that make electrons heavier are left out.", "These are the figures of the magnetic order that is given, and can change much with that order.", "The remaining notes are on the crystal's structure and ground state.", "Without a U, r²SCAN can turn an insulating sulfide or selenide with moments into a metal, as r²SCAN did GaV₄S₈ in our tests, though most such metals had no gap in HSE06 either.", "r²SCAN can give a metal moments that are too large, or that the real one lacks, and can choose the wrong order."], "caution": "The crystal's structure or ground state is in some doubt; see the notes after the results.", "values": {"plasma_frequency_eV": 2.74, "rms_fermi_velocity_1e5_m_per_s": 4.55, "resistivity_times_mean_free_path_1e-16_ohm_m2": 32.0, "lowest_plasma_frequency_eV": 1.17, "highest_plasma_frequency_eV": 3.25, "resistivity_times_mean_free_path_along_best_axis_1e-16_ohm_m2": 23.3, "resistivity_times_mean_free_path_along_worst_axis_1e-16_ohm_m2": 128}, "structure": {"cell": {"a": 3.58, "c": 22.126}, "sites": [["Ni", "3a", 0, 0, 0], ["Au", "3b", 0, 0, 0.5], ["Se", "6c", 0, 0, 0.3906]], "relaxed_in": "r²SCAN", "starting_structure": "a calculated one from the Alexandria database"}, "ground_state": {"method": "r²SCAN", "program": "dft", "energy_above_hull_meV_per_atom": 24, "magnetic_order": "antiferromagnetic"}, "notes_on_the_results": {"notes": ["The plasma frequency is 3.25 eV in the ab plane and 1.17 along c, with a root mean square of 2.74. On their own k-mesh, these sums have 0.28 states per eV and atom at the Fermi level.", "The resistivity times λ is 23.3 × 10⁻¹⁶ Ω m² in the ab plane and 128 along c, with a harmonic mean of 32.0.", "The remaining notes are on the crystal's structure and ground state.", "The Ni ions lie on a symmetry axis and, by a rough count from the net moment, may have their d level partly filled, and no run started from a Jahn–Teller distortion that alternates from ion to ion. So r²SCAN could have missed a gap that needs such a distortion, or an order of the orbitals or charges."]}, "run_times": {"this_property": ["r²SCAN single point with band energies, 8 runs (8 atoms, 1,568 k-points, spin-polarised): from 25 s (bands at 160 k-points) to 55 s (bands at 480 k-points) on 16 vCPUs (AMD EPYC), summing to 5.6 min.", "BoltzTraP2, band interpolation and Boltzmann transport, 4 runs (8 atoms, 12 bands): from 5 s (160 irreducible k-points) to 13 s (961 irreducible k-points) on 4 vCPUs (AMD EPYC), summing to 30 s.", "Together these used 91 vCPU-minutes."]}}